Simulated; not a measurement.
{"formula": "Nb2O5", "space_group": "C2/m", "property": "Raman spectrum", "method": {"name": "harmonic modes at Γ, from force constants, Born charges and Raman tensors by perturbation theory in r²SCAN, with Placzek's formula for a powder's areas at 532 nm and 300 K, off resonance", "program": "The DFT code, with our own scripts for the modes, their symmetries and their areas", "known_error": "In our tests on 40 insulators, half of 110 measured Raman lines were met within 1.4%, and nine in ten within 7%; the line of largest area was the one that is measured strongest in 8 of 10 crystals (whose spectra we took from memory), and no efficiency was set against a measured one."}, "notes": ["Strongest means of largest area. Widths aren't calculated, and a narrow line may stand taller.", "Only a few kinds of bond are examined in naming a mode's motion, so it may also stretch others.", "The remaining notes are on the crystal's structure and ground state.", "The gap in r²SCAN is typically 20 to 30% too narrow, by our tests."], "caution": "The crystal's structure or ground state is in some doubt; see the notes after the results.", "structure": {"cell": {"a": 12.895, "b": 3.824, "c": 3.983, "beta": 90.7}, "sites": [["Nb", "4i", 0.1463, 0, 0.0664], ["O", "2a", 0, 0, 0], ["O", "4i", 0.1487, 0, 0.512], ["O", "4i", 0.3152, 0, 0.996]], "relaxed_in": "r²SCAN", "starting_structure": "a calculated one from the Materials Project"}, "values": {"lines_allowed_by_symmetry": 9, "strongest_line_cm-1": 728, "strongest_line_percent_of_area": 58, "strongest_line_efficiency_1e-9_per_cm_per_sr": 3400, "total_efficiency_1e-9_per_cm_per_sr": 5800, "lines": [{"frequency_cm-1": 125, "symmetry": "Ag", "area_percent_of_strongest": 5, "kinetic_energy_and_motion": "Nb 81%, O 19%"}, {"frequency_cm-1": 137, "symmetry": "Bg", "area_percent_of_strongest": 16, "kinetic_energy_and_motion": "Nb 90%"}, {"frequency_cm-1": 226, "symmetry": "Bg", "area_percent_of_strongest": 17, "kinetic_energy_and_motion": "O 91%"}, {"frequency_cm-1": 234, "symmetry": "Ag", "area_percent_of_strongest": 3, "kinetic_energy_and_motion": "O 85%"}, {"frequency_cm-1": 299, "symmetry": "Ag", "area_percent_of_strongest": 3, "kinetic_energy_and_motion": "O 91%"}, {"frequency_cm-1": 354, "symmetry": "Ag", "area_percent_of_strongest": 11, "kinetic_energy_and_motion": "Nb 69%, O 31%"}, {"frequency_cm-1": 498, "symmetry": "Ag", "area_percent_of_strongest": 1, "kinetic_energy_and_motion": "O 84%, Nb 16%"}, {"frequency_cm-1": 640, "symmetry": "Bg", "area_percent_of_strongest": 14, "kinetic_energy_and_motion": "O 99%; stretches Nb–O"}, {"frequency_cm-1": 728, "symmetry": "Ag", "area_percent_of_strongest": 100, "kinetic_energy_and_motion": "O 90%; stretches Nb–O"}], "optical_modes_by_where_symmetry_allows_them": {"Raman": "6Ag + 3Bg", "infrared": "3Au + 6Bu"}, "mean_electronic_permittivity": 4.71}, "ground_state": {"method": "r²SCAN", "program": "dft", "energy_above_hull_meV_per_atom": 8, "magnetic_order": "none"}, "notes_on_the_results": {"notes": ["In the vibration at 728 cm⁻¹, with the largest move of an atom taken as 0.1 Å, the first-order changes of length include 0.00 to +0.11 Å for Nb–O (1.77 to 1.99 Å long, and changing most at 1.77).", "A separate calculation of its harmonic spectrum, by frozen waves, found no imaginary mode at its own wavevectors.", "The remaining notes are on the crystal's structure and ground state.", "The crystal lies 8 meV per atom above another structure of this formula, a measured one (COD 1528678) in space group C2/c."]}, "run_times": {"this_property": ["r²SCAN DFPT Γ-point phonons, permittivity and Born charges with their ground state (7 atoms, 100 k-points, further k-points of its own for the field's response): 43 s on 4 vCPUs (Intel Xeon 6975P-C).", "r²SCAN DFPT Raman tensors and χ⁽²⁾ with their ground state (7 atoms, 4×4×4 k-mesh, 6×6×6 k-mesh for the density and further k-points of its own for the field's response): 27 s on 16 vCPUs (AMD EPYC).", "Together these used 10 vCPU-minutes."]}}